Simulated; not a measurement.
{"formula": "RbFeP2O7", "space_group": "P2_1/c", "property": "refractive index and optical absorption", "method": {"name": "r²SCAN+U by independent particles, moved to HSE06's gap, without excitons, local fields, phonons or spin–orbit coupling", "program": "dft", "known_error": "We have no test on magnets, and in our tests on 54 other crystals with direct gaps over 1.2 eV, it missed the refractive index measured below the gap by 3% on average."}, "notes": ["In a magnet one shift for all transitions is crude, and those within an ion's own shell, which colour many such crystals, are missing.", "The onsets share the error of HSE06's gap. In our tests on 44 magnetic insulators of 3d metals, HSE06 missed the measured gap, mostly an edge of absorption, by 0.7 eV on average, and was usually too wide.", "Coordinates of k are in the reciprocal axes of the conventional cell.", "The remaining notes are on the crystal's structure and ground state.", "In our tests on oxides, the gap in r²SCAN with a U missed measured ones by 0.5 eV on average, and was about as often too wide as too narrow.", "r²SCAN+U can choose the wrong magnetic order, or give one to a crystal that really has none."], "values": {"refractive_index_at_long_wavelengths": 1.68, "electronic_permittivity": 2.81, "refractive_index_at_589_nm": 1.71, "refractive_index_at_589_nm_by_polarisation": {"at 17° from a": 1.68, "along b": 1.72, "at 33° from c": 1.72}, "birefringence_at_long_wavelengths": 0.029, "birefringence_at_589_nm": 0.035, "abbe_number": 28, "onset_of_direct_absorption_at_1_per_μm_eV": 4.08, "onset_above_band_gap_eV": 0.06, "onset_of_direct_absorption_at_10_per_μm_eV": 4.25, "direct_absorption_at_589_nm_per_μm": 0, "efficiency_of_an_ideal_solar_cell_0.5_μm_thick_by_direct_absorption_percent": 0.0}, "structure": {"cell": {"a": 7.509, "b": 10.04, "c": 8.317, "beta": 105.71}, "sites": [["Rb", "4e", 0.185, 0.1862, 0.0498], ["Fe", "4e", 0.2373, 0.5996, 0.2595], ["P", "4e", 0.1326, 0.5952, 0.8318], ["P", "4e", 0.4347, 0.6333, 0.6871], ["O", "4e", 0.0036, 0.5039, 0.2731], ["O", "4e", 0.0859, 0.7347, 0.7607], ["O", "4e", 0.149, 0.5869, 0.0152], ["O", "4e", 0.3208, 0.6044, 0.5109], ["O", "4e", 0.3319, 0.5556, 0.8075], ["O", "4e", 0.371, 0.0761, 0.77], ["O", "4e", 0.444, 0.7201, 0.2369]], "relaxed_in": "r²SCAN+U (U = 2.5 eV on Fe)", "starting_structure": "a measured one from the Crystallography Open Database"}, "ground_state": {"method": "r²SCAN+U", "program": "dft", "energy_above_hull_meV_per_atom": 0, "magnetic_order": "antiferromagnetic"}, "notes_on_the_results": {"notes": ["Every transition is moved up by 1.17 eV, which makes the least direct gap 4.04 eV, as in HSE06. That is also its band gap, to within 0.02 eV.", "The transition across r²SCAN+U's least direct gap, at the zone-boundary point k = (0.5, 0, 0), is weak: its Kane energy 2|p|²/m is 0.03 eV, as a mean over polarisations. That is summed over the 2 transitions within about 0.03 eV of the lowest. No transition at that point up to 3.0 eV higher has a mean Kane energy of 1 eV.", "Some polarisation reaches 1 per μm at 4.05 eV, and at 4.17 eV all of them do, a spread of 0.12 eV. The first polarisation lies at 47° from a and the last at 32° from a, 79° apart.", "Up to 11 eV, the mean ε₂, smoothed by 0.1 eV, has peaks of 1.8 at 4.7 eV, 1.3 at 5.5 eV, 1.2 at 6.3 eV and 0.39 at 8.3 eV."]}, "run_times": {"this_property": ["HSE06 single point with band energies (44 atoms, 12 k-points, bands at 6 k-points, spin-polarised): 65 s on 32 vCPUs (AMD EPYC).", "r²SCAN+U single point with independent-particle optics (44 atoms, 72 k-points, 36-point k-mesh for the optics, 304 bands, k·p interpolation between the k-points, spin-polarised): 2.6 min on 16 vCPUs (AMD EPYC).", "r²SCAN+U single point with independent-particle optics (44 atoms, 72 k-points, 1 k-point for the optics, 88 empty bands, spin-polarised): 2.6 min on 16 vCPUs (AMD EPYC).", "Together these used 2.0 vCPU-hours."]}}